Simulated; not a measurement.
{"formula": "ScMgAuSn", "space_group": "Pmmm", "property": "Bader charges", "method": {"name": "r²SCAN, with Bader's analysis of the density", "program": "our DFT code", "known_error": "In our tests on over 100 crystals, our DFT code's and VASP's mean charges of an element differed by 0.01 e in the median, and by about 0.3 e at most, in perchlorates, where our DFT code's match a calculation with all the electrons."}, "notes": ["A Bader charge is not an oxidation state: in a salt it's usually smaller, and in an alloy it also counts how the atoms share the space.", "Our own script averages the atoms' charges, and gives any maximum of the density on a bond between two like atoms of a non-metal or metalloid to those atoms.", "Electrons between the atoms, as in an electride, count as an atom's unless the density has a maximum there.", "The values leave out spin–orbit coupling."], "values": {"mean_charges_e": {"Sc": 1.48, "Mg": 1.54, "Au": -1.83, "Sn": -1.19}, "mean_basin_volumes_Å3": {"Sc": 11.9, "Mg": 6.5, "Au": 31.4, "Sn": 30.5}}, "structure": {"cell": {"a": 4.054, "b": 4.357, "c": 4.552}, "sites": [["Sc", "1a", 0, 0, 0], ["Mg", "1g", 0, 0.5, 0.5], ["Au", "1d", 0.5, 0, 0.5], ["Sn", "1f", 0.5, 0.5, 0]], "relaxed_in": "r²SCAN", "starting_structure": "a calculated one from the Alexandria database"}, "ground_state": {"method": "r²SCAN", "program": "our DFT code", "energy_above_hull_meV_per_atom": 100, "magnetic_order": "none"}, "run_times": {"this_property": ["Our DFT code, r²SCAN single point with Bader charges (4 atoms, 2,640 k-points): 29 s on 4 vCPUs (AMD EPYC)."]}}